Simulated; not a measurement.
{"formula": "SrLaAsTe", "space_group": "R3m", "property": "phonon spectrum", "method": {"name": "harmonic phonons by finite displacements in r²SCAN+rVV10", "program": "The DFT code for the forces and phonopy 4.13 for the interpolation, with our own scripts for the force constants and sums", "known_error": "In our tests of r²SCAN on insulators without moments, the highest optical frequency at Γ, without any longitudinal shift, was typically 1.3% from the measured one (91 crystals) and the entropy at 298 K 1.2% (62), with nine in ten within about 6 and 4%, but one soft polar mode was 30% too low."}, "notes": ["The force constants are from frozen waves at 8 distinct wavevectors, on a superlattice that is at least 18 Å across.", "The LO–TO splitting is from Born charges and ε∞ found by perturbation theory with r²SCAN.", "The optical frequencies at Γ are without the shift of the longitudinal modes.", "The sums over the modes are given whether or not the crystal survives to each temperature, and leave out anharmonicity and thermal expansion.", "An instability between the calculated wavevectors could be missed, as could a weak one to a uniform strain.", "The Debye temperature is that of a Debye spectrum with the same mean frequency, and can lie far from the usual one, which rests on the sound waves.", "The dispersion's lines are in the reciprocal axes of the conventional cell, and run from Γ up to the wave that doubles the primitive cell. A point with * is interpolated, which is least sure for the lowest branches, and can make a real mode imaginary. At ζ = 0 the longitudinal modes have their shift for that direction.", "Wavevectors q are in the reciprocal axes of the conventional cell.", "The values leave out spin–orbit coupling.", "The remaining notes are on the crystal's structure and ground state.", "Without spin–orbit coupling, a narrow gap in r²SCAN+rVV10 of a compound of Sb, Te, Hg or Tl can be too wide as well as too narrow.", "With spin–orbit coupling a gap in r²SCAN+rVV10 is usually too narrow, so it needn't be nearer the real one than the gap without."], "values": {"has_imaginary_modes": false, "highest_frequency_cm-1": 197, "optical_frequencies_at_gamma_cm-1": [91, 91, 104, 104, 123, 141, 141, 150, 162], "highest_longitudinal_frequency_at_gamma_cm-1": 197, "frequencies_at_zone_boundary_cm-1": {"q = (0, 0, 3/2)": [50, 50, 64, 64, 73, 92, 112, 112, 143, 143, 171, 192], "q = (0, 1/2, 1)": [63, 63, 89, 92, 98, 108, 113, 128, 139, 141, 161, 164], "q = (1/2, 0, 1/2)": [70, 78, 84, 93, 100, 112, 114, 124, 138, 141, 152, 168]}, "dispersion_cm-1": {"(ζ, 0, 0)": {"ζ = 0": [0, 0, 0, 91, 94, 104, 106, 123, 141, 150, 162, 197], "ζ = 3/8*": [66, 74, 83, 86, 98, 112, 112, 124, 138, 141, 150, 178], "ζ = 3/4": [44, 46, 68, 90, 102, 108, 117, 128, 137, 142, 158, 171], "ζ = 9/8*": [38, 51, 66, 69, 80, 109, 112, 115, 142, 144, 167, 186], "ζ = 3/2": [63, 63, 89, 92, 98, 108, 113, 128, 139, 141, 161, 164]}, "(ζ, ζ, 0)": {"ζ = 0": [0, 0, 0, 91, 94, 104, 106, 123, 141, 150, 162, 197], "ζ = 1/6*": [49, 68, 81, 84, 95, 110, 115, 123, 138, 144, 152, 183], "ζ = 1/4": [65, 79, 81, 95, 108, 113, 120, 122, 135, 146, 149, 168], "ζ = 1/3*": [75, 83, 84, 95, 109, 117, 120, 123, 133, 145, 151, 162], "ζ = 1/2": [63, 63, 89, 92, 98, 108, 113, 128, 139, 141, 161, 164]}, "(0, 0, ζ)": {"ζ = 0": [0, 0, 0, 91, 91, 104, 104, 134, 141, 141, 159, 193], "ζ = 3/8*": [15, 15, 21, 87, 87, 106, 106, 128, 142, 142, 162, 193], "ζ = 3/4*": [29, 29, 42, 80, 80, 109, 109, 116, 142, 142, 167, 193], "ζ = 9/8*": [42, 42, 62, 71, 71, 102, 111, 111, 143, 143, 170, 192], "ζ = 3/2": [50, 50, 64, 64, 73, 92, 112, 112, 143, 143, 171, 192]}}, "density_of_states": {"bin_width_cm-1": 10, "percent_of_modes": [0, 0, 0, 1, 2, 3, 7, 7, 9, 7, 8, 12, 9, 7, 12, 5, 5, 3, 2, 1]}, "mean_frequency_cm-1": 112, "mean_frequency_by_element_cm-1": {"Sr": 112, "La": 106, "As": 136, "Te": 95}, "debye_temperature_of_the_mean_frequency_K": 215, "widest_gap_cm-1": 0, "zero_point_energy_meV_per_atom": 20.9, "vibrational_free_energy_meV_per_atom": {"50 K": 20, "100 K": 14, "200 K": -13, "298 K": -51, "600 K": -212, "1000 K": -487}, "vibrational_entropy_J_per_K_mol_atoms": {"50 K": 6.0, "100 K": 17.2, "200 K": 32.5, "298 K": 42.1, "600 K": 59.3, "1000 K": 71.9}, "isochoric_heat_capacity_J_per_K_mol_atoms": {"50 K": 11.7, "100 K": 20.0, "200 K": 23.5, "298 K": 24.3, "600 K": 24.8, "1000 K": 24.9}, "isochoric_specific_heat_at_298_K_J_per_g_K": 0.226, "mean_on_site_force_constant_N_per_m": {"Sr": 69, "La": 103, "As": 87, "Te": 73}, "rms_displacement_along_one_axis_at_298_K_Å": {"Sr": 0.098, "La": 0.088, "As": 0.091, "Te": 0.095}, "rms_displacement_along_one_axis_at_0_K_Å": {"Sr": 0.044, "La": 0.037, "As": 0.043, "Te": 0.039}, "rms_displacement_by_axis_at_298_K_Å": {"Sr": {"c": 0.095, "perpendicular to c": 0.1}, "La": {"c": 0.091, "perpendicular to c": 0.087}, "As": {"c": 0.095, "perpendicular to c": 0.089}, "Te": {"c": 0.092, "perpendicular to c": 0.097}}}, "structure": {"cell": {"a": 4.511, "c": 22.513}, "sites": [["Sr", "3a", 0, 0, 0], ["La", "3a", 0, 0, 0.4833], ["As", "3a", 0, 0, 0.7485], ["Te", "3a", 0, 0, 0.241]], "relaxed_in": "r²SCAN+rVV10", "starting_structure": "a calculated one from the Alexandria database"}, "ground_state": {"method": "r²SCAN+rVV10", "program": "dft", "energy_above_hull_meV_per_atom": 73, "magnetic_order": "none"}, "notes_on_the_results": {"notes": ["The zone's boundary is listed only where a wave doubles the cell. The softest mode there has 60% of its kinetic energy on La, 20% on As and 18% on Te, and moves the atoms mostly perpendicular to c. La moves furthest.", "The spectrum has no gap wider than 6 cm⁻¹."]}, "run_times": {"this_property": ["r²SCAN+rVV10 single point, 9 runs (4 atoms, 256 k-points): 9 to 24 s each on 4 vCPUs (AMD EPYC), summing to 2.6 min.", "r²SCAN+rVV10 single point, 48 runs: from 8 s (8 atoms, 128 k-points) to 33 s (16 atoms, 64 k-points) on 16 vCPUs (AMD EPYC), summing to 16 min.", "r²SCAN DFPT permittivity and Born charges with their ground state (4 atoms, 196 k-points, further k-points of its own for the field's response): 63 s on 4 vCPUs (AMD EPYC).", "phonopy, phonon spectrum and thermal properties from given force constants (4 atoms): 2 s on 4 vCPUs (AMD EPYC).", "phonopy, phonon density of states from given force constants (4 atoms): 2 s on 4 vCPUs (AMD EPYC).", "phonopy, phonon dispersion from given force constants (4 atoms): 1 s on 4 vCPUs (AMD EPYC).", "Together these used 4.4 vCPU-hours."]}}